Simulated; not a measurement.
{"formula": "SrNi2IrGa4", "space_group": "R-3m", "property": "plasma frequency and Fermi velocity", "method": {"name": "r²SCAN", "program": "The DFT code and BoltzTraP2 26.3.1", "known_error": "In our tests on 28 metals, its plasma frequencies missed the measured ones by 13% in the median and were mostly too high, most of all in the magnets Fe and FeSn, at 1.7 and 2.6 times the measured."}, "notes": ["BoltzTraP2 interpolated the bands from 198 irreducible k-points. The sums over the Fermi surface are at 300 K, without spin–orbit coupling. The plasma frequency is Drude's, unscreened. All electrons are taken to have one mean free path λ, which isn't calculated. Correlations that make electrons heavier are left out."], "structure": {"cell": {"a": 4.094, "c": 28.516}, "sites": [["Sr", "3a", 0, 0, 0], ["Ni", "6c", 0, 0, 0.2232], ["Ir", "3b", 0, 0, 0.5], ["Ga", "6c", 0, 0, 0.1311], ["Ga", "6c", 0, 0, 0.409]], "relaxed_in": "r²SCAN", "starting_structure": "a calculated one from the Alexandria database"}, "values": {"plasma_frequency_eV": 4.22, "rms_fermi_velocity_1e5_m_per_s": 5.15, "resistivity_times_mean_free_path_1e-16_ohm_m2": 15.3, "lowest_plasma_frequency_eV": 1.99, "highest_plasma_frequency_eV": 4.97, "resistivity_times_mean_free_path_along_best_axis_1e-16_ohm_m2": 11.5, "resistivity_times_mean_free_path_along_worst_axis_1e-16_ohm_m2": 44.4}, "ground_state": {"method": "r²SCAN", "program": "dft", "energy_above_hull_meV_per_atom": 101, "magnetic_order": "none"}, "notes_on_the_results": {"notes": ["The plasma frequency is 4.97 eV in the ab plane and 1.99 along c, with a root mean square of 4.22. On their own k-mesh, these sums have 0.44 states per eV and atom at the Fermi level.", "The resistivity times λ is 11.5 × 10⁻¹⁶ Ω m² in the ab plane and 44.4 along c, with a harmonic mean of 15.3."]}, "run_times": {"this_property": ["r²SCAN single point with band energies (8 atoms, 392 k-points, bands at 72 k-points): 22 s on 4 vCPUs (Intel Xeon).", "r²SCAN single point with band energies, 2 runs (8 atoms, 392 k-points): 13 s (bands at 198 k-points) and 16 s (bands at 320 k-points) on 16 vCPUs (AMD EPYC).", "BoltzTraP2, band interpolation and Boltzmann transport, 2 runs (8 atoms, 4 bands): 7 s (72 irreducible k-points) and 7 s (198 irreducible k-points) on 4 vCPUs (AMD EPYC).", "Together these used 10 vCPU-minutes."]}}